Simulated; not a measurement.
{"series": "Guests making the same hops into vacancies of amorphous Ni₅₅W₄₅, in which only the guest changes", "guest": "Hf", "host": "amorphous Ni₅₅W₄₅", "what": "One Hf atom on a site of Ni or W, hopping into a vacancy of that site's element beside it. A real glass needn't diffuse by vacancies, which can close up, above all when it's warm.", "method": "Plane-wave PAW DFT in our DFT code, in neutral cells at the host's own lattice, with a Gaussian smearing of 0.1 eV and no vibrational terms. r²SCAN relaxed the atoms to about 0.025 eV/Å, and ran climbing-image elastic bands to 0.06, at the one k-point (¼, ¼, ¼) and without the program's default test that a top has only one unstable direction. Its energies are single points with a search for lower electronic states, on a shifted 2×2×2 mesh, with a smooth cutoff centred on 510 eV, and are extrapolated to no smearing. PBEsol and RPBE have the same structures, scaled to the host's volume in that functional, with no relaxation or search of their own, so a very low barrier can come out negative. They start from r²SCAN's state, or for a foreign guest from V to Ni afresh, with a moment on it.", "search": "The learned potential PET-MAD-S 1.6 tried 24 random vacancies, each with up to three of its nearest like atoms. 18 stayed open at both ends of a hop with a barrier, and each took its easiest such hop. r²SCAN ran 12 of them for the host's own atom, and these are among those that it confirmed. So they aren't a fair sample of all its sites, and probably favour that atom over a guest. A guest starts from that atom's band. The potential also relaxed three bowed paths for it, and r²SCAN ran the lowest that went another way, if that was about as low. Other neighbours' hops, and the vacancy's way back round the guest, weren't tried.", "definitions": "The substitution energy is that of exchanging a host atom for the guest, with both elements as reservoirs. It and the binding count from any lower state to which the host relaxed once its atom was put back (host_settled_by_eV). A vacancy's formation energy is against its own element too. The binding is positive where the guest makes the vacancy cheaper to form. The barrier is the path's top over its start. The activation over the host's own atom is the guest's barrier, less that atom's on the same hop and less the binding. An element's reference is its crystal, relaxed in each functional: hexagonal close-packed Hf; face-centred cubic Ni (μB an atom: 0.7 in r²SCAN, 0.6 in PBEsol, 0.7 in RPBE); body-centred cubic W. A rate is (kT/h) exp(−barrier/kT), with that prefactor assumed, for a guest that is already at the start. It ignores the hop back, and so is no rate of diffusion. Neighbours lie within 0.45 Å of the sum of the two covalent radii. Charges and volumes are Bader's, and are null where the program warned of unstable basins at or beside the guest, and for Be, whose charges proved erratic. Moments are Hirshfeld's, and in a host that is otherwise no magnet a small one on the cell alone may be an artefact. atoms_near lists those within 3.6 Å of the guest, by their x, y and z from it in Å. band is at the one k-point, and gives each image's distance of the guest from its start in Å, and its energy in eV. Of the other bands, an unfinished one was usually stopped as too high, so its top is no saddle, and one to no well ends under 0.05 eV below its top. band's_warnings are the program's own codes. estimated_change_at_a_relaxed_volume_eV comes from the pressures and the bulk modulus, and isn't included in any value.", "lab_check": "This missed its check. In 14 cases in glasses of metals alone, changes between guests in the main method's mean activation over the host's own atom were set against those in measured activation energies of diffusion (Hahn et al., 1987; Dörner and Mehrer, 1991; Sharma et al., 1994; Faupel et al., 2003). They were off by a mean of 0.28 eV, or 99% of their measured size, and 3 of the 6 over 0.3 eV had the right sign. No barrier, binding, substitution energy or vacancy's energy was checked by itself.", "known_errors": "Sites differ, and one guest's barriers in one host scatter by a median 60% of their mean. A missed path leaves a barrier too high. Twice as many bowed paths from another seed moved 48 barriers by a mean of 0.000 eV (0.0% of their mean size). Going from the one k-point to the mesh moved 1309 barriers of voids and vacancies by a mean of 0.05 eV (5% of their mean size), and a 3×3×3 mesh then moved 16 voids' barriers by a mean of 0.02 eV (1% of their mean size). VASP's r²SCAN, on the same structures, differed from 23 barriers by a mean of 0.005 eV (0.5% of their mean size). The test of a top's order left 13 voids' barriers unchanged, 12 of them in metallic glasses. Three more, in trial cells of nitrides, gave no comparison, as the repeat found a lower start. No larger cell was tried.", "the_host": {"cells": "3 periodic cells with no surface, chosen from four or five for a low energy and no strong Bragg peak, though so small a cell can be partly ordered or demixed. Learned potentials quenched them from the melt (NEP89, under 1 GPa, at about 2 and 30 K/ps; PET-MAD-S 1.6 at about 60 K/ps). The learned PET-MAD-S 1.6 annealed each briefly and kept whichever of 520 or more local disturbances, swaps of unlike atoms among them, lowered it, and r²SCAN relaxed it to about zero stress. Such a glass can still settle further, and a deposited film can be more porous, less pure or crystalline.", "atoms_in_a_cell": {"Ni": 55, "W": 45}, "in_r²SCAN_without_spin": {"density_g_cm3": 14.75, "one_cell's_rough_bulk_modulus_GPa": 280, "states_at_the_Fermi_level_per_eV_and_atom": 0.85, "mean_Bader_charges_e": {"Ni": -0.38, "W": 0.46}}}, "over_the_hops": {"on_Ni_sites": {"substitution_energy_eV": {"count": 3, "mean": {"r²SCAN": 0.29, "PBEsol": 0.38, "RPBE": 0.33}, "r²SCAN's_range": [-0.54, 0.98], "r²SCAN's_standard_error": 0.44, "methods'_agreement_beyond_0.05_eV": {"on_each_member's_sign": {"agree": 3, "disagree": 0}, "on_each_pair's_order": {"agree": 3, "disagree": 0}}}, "binding_to_the_vacancy_eV": {"count": 2, "mean": {"r²SCAN": 0.24, "PBEsol": 0.24, "RPBE": 0.32}, "r²SCAN's_range": [-0.71, 1.2], "r²SCAN's_standard_error": 0.95, "methods'_agreement_beyond_0.05_eV": {"on_each_member's_sign": {"agree": 2, "disagree": 0}, "on_each_pair's_order": {"agree": 1, "disagree": 0}}}, "barrier_eV": null, "activation_over_the_host's_own_atom_eV": null}, "on_W_sites": {"substitution_energy_eV": {"count": 1, "mean": {"r²SCAN": -0.77, "PBEsol": -0.74, "RPBE": -0.73}, "methods'_agreement_beyond_0.05_eV": {"on_each_member's_sign": {"agree": 1, "disagree": 0}}}, "binding_to_the_vacancy_eV": {"count": 1, "mean": {"r²SCAN": 0.4, "PBEsol": 0.33, "RPBE": 0.34}, "methods'_agreement_beyond_0.05_eV": {"on_each_member's_sign": {"agree": 1, "disagree": 0}}}, "barrier_eV": {"count": 1, "mean": {"r²SCAN": 0.38, "PBEsol": 0.37, "RPBE": 0.39}, "methods'_agreement_beyond_0.05_eV": {"on_each_member's_sign": {"agree": 1, "disagree": 0}}}, "activation_over_the_host's_own_atom_eV": {"count": 1, "mean": {"r²SCAN": -0.97, "PBEsol": -0.88, "RPBE": -0.86}, "methods'_agreement_beyond_0.05_eV": {"on_each_member's_sign": {"agree": 1, "disagree": 0}}}}}, "hops": [{"hop": 1, "cell": 2, "between_sites_of": "Ni", "no_barrier": "From both sites the guest relaxed to within 1 Å of one place, so it makes no hop between them.", "doubts": ["At the start, the guest lies over 1 Å from its place in the hop of the host's own atom."], "substitution_energy_eV": {"r²SCAN": 0.42, "PBEsol": 0.56, "RPBE": 0.51}, "binding_to_the_vacancy_eV": {"r²SCAN": 1.2, "PBEsol": 1.2, "RPBE": 1.26}, "barrier_of_the_host's_own_atom_eV": {"r²SCAN": 0.3, "PBEsol": 0.24, "RPBE": 0.23}, "vacancy's_formation_energy_with_no_guest_eV": {"r²SCAN": 2.0, "PBEsol": 2.16, "RPBE": 1.98}, "in_r²SCAN": {"with_no_vacancy": {"distance_from_the_site_Å": 0.6, "neighbours": {"Ni": {"count": 6, "shortest_Å": 2.46, "mean_Å": 2.67}, "W": {"count": 9, "shortest_Å": 2.76, "mean_Å": 3.06}}, "charge_e": 1.48, "volume_Å³": 12.3, "moment_μB": 0.0}, "at_the_start": {"neighbours": {"Ni": {"count": 5, "shortest_Å": 2.49, "mean_Å": 2.73}, "W": {"count": 12, "shortest_Å": 2.81, "mean_Å": 3.3}}, "charge_e": 1.61, "volume_Å³": 13.4, "moment_μB": 0.0, "atoms_near": "Ni 1.03 -2.20 -0.55; Ni -2.43 -0.28 -0.61; Ni 1.23 -0.72 -2.32; W 2.20 1.32 1.15; W 0.37 2.87 -0.21; Ni 0.10 1.79 2.34; W -1.97 2.02 0.90; Ni 2.18 1.43 -1.42; W -1.40 -2.61 -0.57; W 2.15 -1.48 1.67; W -1.14 -1.03 -2.78; W -1.77 2.00 -2.02; W -0.23 -0.88 3.42; W 3.40 -0.75 -0.68"}}}, {"hop": 2, "cell": 2, "between_sites_of": "W", "barrier_eV": {"r²SCAN": 0.38, "PBEsol": 0.37, "RPBE": 0.39}, "end_over_start_eV": {"r²SCAN": 0.32, "PBEsol": 0.3, "RPBE": 0.33}, "substitution_energy_eV": {"r²SCAN": -0.77, "PBEsol": -0.74, "RPBE": -0.73}, "binding_to_the_vacancy_eV": {"r²SCAN": 0.4, "PBEsol": 0.33, "RPBE": 0.34}, "activation_over_the_host's_own_atom_eV": {"r²SCAN": -0.97, "PBEsol": -0.88, "RPBE": -0.86}, "barrier_of_the_host's_own_atom_eV": {"r²SCAN": 0.96, "PBEsol": 0.93, "RPBE": 0.91}, "vacancy's_formation_energy_with_no_guest_eV": {"r²SCAN": 1.84, "PBEsol": 1.93, "RPBE": 1.64}, "log10_of_the_hop's_rate_per_s": {"100 °C": {"r²SCAN": 7.8, "PBEsol": 7.9, "RPBE": 7.6, "spread": 0.3}, "400 °C": {"r²SCAN": 10.3, "PBEsol": 10.4, "RPBE": 10.2, "spread": 0.2}}, "in_r²SCAN": {"with_no_vacancy": {"distance_from_the_site_Å": 0.2, "neighbours": {"Ni": {"count": 6, "shortest_Å": 2.53, "mean_Å": 2.84}, "W": {"count": 9, "shortest_Å": 2.72, "mean_Å": 3.02}}, "charge_e": 1.49, "volume_Å³": 12.9, "moment_μB": 0.0}, "at_the_start": {"neighbours": {"Ni": {"count": 6, "shortest_Å": 2.59, "mean_Å": 2.8}, "W": {"count": 8, "shortest_Å": 2.85, "mean_Å": 3.12}}, "charge_e": 1.55, "volume_Å³": 13.8, "moment_μB": 0.0, "atoms_near": "Ni -1.51 -2.11 0.00; Ni 0.85 1.54 -1.97; Ni 0.70 2.59 0.36; Ni -1.46 0.81 -2.28; W 0.42 -2.07 -1.91; W 2.70 0.91 0.40; Ni 1.74 -1.20 2.02; W 0.23 1.09 2.72; W -2.15 -0.14 2.02; W -3.05 -0.11 -0.44; Ni 2.49 -0.40 -1.80; W -0.45 -2.04 2.61; W 0.69 -3.32 0.49; W 2.82 -2.06 -0.09; Ni -2.10 -1.62 -2.34"}, "at_the_top": {"neighbours": {"Ni": {"count": 8, "shortest_Å": 2.5, "mean_Å": 2.91}, "W": {"count": 7, "shortest_Å": 2.84, "mean_Å": 3.17}}, "charge_e": 1.56, "volume_Å³": 13.9, "moment_μB": 0.0, "atoms_near": "Ni 1.64 1.87 0.17; Ni 1.58 0.45 -1.94; Ni -0.79 -0.17 -2.53; W -2.52 -1.17 -0.61; W -1.64 -1.23 1.98; W 1.04 0.01 2.67; Ni -0.69 -2.81 -0.14; Ni -2.43 1.21 -1.29; Ni -2.83 0.91 1.05; W 3.14 -0.15 0.35; W -0.07 2.32 -2.16; Ni -1.19 1.12 2.81; Ni -1.38 2.96 -0.02; Ni 0.26 2.96 1.83; W 1.08 -2.74 -1.98"}, "moving_most_across_the_top": "the guest", "at_the_end": {"neighbours": {"Ni": {"count": 9, "shortest_Å": 2.47, "mean_Å": 2.84}, "W": {"count": 5, "shortest_Å": 2.85, "mean_Å": 2.98}}, "charge_e": 1.58, "volume_Å³": 13.4, "moment_μB": 0.0}, "jump_Å": 1.71, "neighbours_left_behind": 6, "other_atoms_that_moved_over_1_Å": [], "band": [[0.0, 0.0], [0.2, 0.06], [0.5, 0.22], [0.9, 0.35], [1.2, 0.4], [1.4, 0.38], [1.7, 0.34]], "moved_with_spin": false, "rise_in_the_cell's_pressure_from_start_to_top_GPa": 0.04, "estimated_change_at_a_relaxed_volume_eV": {"barrier": 0.0}}}, {"hop": 3, "cell": 3, "between_sites_of": "Ni", "no_barrier": "From both sites the guest relaxed to within 1 Å of one place, so it makes no hop between them.", "substitution_energy_eV": {"r²SCAN": -0.54, "PBEsol": -0.51, "RPBE": -0.44}, "binding_to_the_vacancy_eV": {"r²SCAN": -0.71, "PBEsol": -0.73, "RPBE": -0.61}, "barrier_of_the_host's_own_atom_eV": {"r²SCAN": 1.86, "PBEsol": 1.93, "RPBE": 1.76}, "vacancy's_formation_energy_with_no_guest_eV": {"r²SCAN": 0.44, "PBEsol": 0.55, "RPBE": 0.38}, "host_settled_by_eV": {"r²SCAN": 0.02}, "in_r²SCAN": {"with_no_vacancy": {"distance_from_the_site_Å": 0.2, "neighbours": {"Ni": {"count": 7, "shortest_Å": 2.47, "mean_Å": 2.62}, "W": {"count": 7, "shortest_Å": 2.75, "mean_Å": 3.01}}, "charge_e": 1.5, "volume_Å³": 12.1, "moment_μB": 0.0}, "at_the_start": {"neighbours": {"Ni": {"count": 7, "shortest_Å": 2.55, "mean_Å": 2.82}, "W": {"count": 7, "shortest_Å": 2.68, "mean_Å": 2.88}}, "charge_e": 1.37, "volume_Å³": 12.6, "moment_μB": 0.0, "atoms_near": "Ni -1.95 0.75 -1.47; Ni 2.33 0.42 -1.00; Ni 1.17 -1.63 -1.66; Ni 0.31 0.58 -2.57; W 1.81 1.21 1.55; W -2.31 -1.53 0.22; W 0.48 -2.74 0.56; W -2.42 0.78 1.34; Ni -0.51 2.72 0.79; W 0.78 2.52 -1.22; W -0.42 -1.28 2.60; Ni -0.44 1.27 2.72; W -1.26 -1.84 -2.20; Ni 2.90 -1.76 0.46"}}}, {"hop": 4, "cell": 3, "between_sites_of": "Ni", "no_barrier": "From both sites the guest relaxed to within 1 Å of one place, so it makes no hop between them.", "no_binding": "The guest's places with and without the vacancy are 2.4 Å apart, so the difference between two sites would count as binding.", "doubts": ["At the start, the guest lies over 1 Å from its place in the hop of the host's own atom."], "substitution_energy_eV": {"r²SCAN": 0.98, "PBEsol": 1.09, "RPBE": 0.94}, "barrier_of_the_host's_own_atom_eV": {"r²SCAN": 0.22, "PBEsol": 0.19, "RPBE": 0.18}, "vacancy's_formation_energy_with_no_guest_eV": {"r²SCAN": 1.72, "PBEsol": 1.87, "RPBE": 1.65}, "host_settled_by_eV": {"r²SCAN": 0.02}, "in_r²SCAN": {"with_no_vacancy": {"distance_from_the_site_Å": 0.3, "neighbours": {"Ni": {"count": 7, "shortest_Å": 2.37, "mean_Å": 2.61}, "W": {"count": 6, "shortest_Å": 2.68, "mean_Å": 2.94}}, "charge_e": 1.28, "volume_Å³": 12.2, "moment_μB": 0.0}, "at_the_start": {"neighbours": {"Ni": {"count": 5, "shortest_Å": 2.41, "mean_Å": 2.7}, "W": {"count": 9, "shortest_Å": 2.71, "mean_Å": 3.01}}, "charge_e": 1.44, "volume_Å³": 12.6, "moment_μB": 0.0, "atoms_near": "Ni -1.47 1.86 0.42; Ni -0.63 -2.25 -1.36; W 1.82 -1.94 -0.49; Ni 1.25 -1.18 2.14; Ni 2.48 0.60 1.13; W 0.75 -0.60 -2.64; Ni -0.29 -2.62 1.04; W -1.48 -0.39 2.46; W 0.58 1.54 2.41; W 0.98 2.75 -0.25; W -2.11 -0.08 -2.06; W -2.43 -1.96 0.33; W -1.00 2.35 -2.22; W 3.03 0.60 -1.39"}}}], "run_times": ["r²SCAN relaxations and elastic bands in our DFT code, for a hop into a vacancy, 4 runs (99 atoms): 25 to 39 s each on one H200.", "searches for lower electronic states, and single points in r²SCAN, PBEsol and RPBE, in our DFT code, 6 runs (99 to 100 atoms): 46 to 142 s each on one H200.", "a search for paths on the learned potential PET-MAD-S 1.6, 4 runs (99 atoms): 53 to 351 s each on 4 vCPUs (Intel Xeon).", "r²SCAN relaxations and elastic bands in our DFT code, for a hop into a vacancy, 4 runs (99 atoms): 16 to 29 s each on one H100.", "searches for lower electronic states, and single points in r²SCAN, PBEsol and RPBE, in our DFT code, 11 runs (99 to 100 atoms): 37 to 140 s each on one H100.", "r²SCAN relaxations in our DFT code, of a guest on the host's site, 4 runs (100 atoms): 177 to 321 s each on 8 vCPUs (AMD EPYC 9755).", "r²SCAN relaxation of an element's crystal in our DFT code, 3 runs (1 to 2 atoms): 7 to 15 s each on 8 vCPUs (AMD EPYC).", "PBEsol relaxation of an element's crystal in our DFT code, 3 runs (1 to 2 atoms): 7 to 10 s each on 8 vCPUs (AMD EPYC).", "RPBE relaxation of an element's crystal in our DFT code, 3 runs (1 to 2 atoms): 8 to 11 s each on 8 vCPUs (AMD EPYC)."]}